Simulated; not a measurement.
{"material": "HfSSe on WSe₂", "family": "stacked monolayers of transition-metal dichalcogenides", "design": {"first": "WSe2", "second": "HfSSe"}, "what": "The band offsets of one monolayer on another. The barrier for an electron is the second sheet's conduction edge less the first's, and for a hole the first's valence edge less the second's. Where a sheet's two faces are of different elements, the one named last faces the other sheet. A polar sheet's free structure may be given either way up. No sheet's stability was tested. Structures are Cartesian, in Å.", "method": "Each free sheet is relaxed in r²SCAN+rVV10 within its structure type, after a rough relaxation in PBEsol. Its band edges against the vacuum are HSE06's, with r²SCAN's shift by spin–orbit coupling. A slightly strained common cell, relaxed in r²SCAN+rVV10, adds the dipole that joining makes. It stands for a twisted or incommensurate stack, on which the spacing and binding depend. The sheets' mixing of states and screening of each other are left out, as are excitons, and an alloy is one ordered cell. All is in VASP, without spin polarisation.", "check_against_measurements": {"summary": "Five measured barriers for electrons, all between dichalcogenides of Mo, W or Pt, were missed by 0.07 eV on average, and the difference between two that share a sheet by 0.13 eV, against 0.29 for predicting no change. Three are differences of excitons' energies that neglect their binding, so are probably too small (Baranowski 2017, Catanzaro 2023, Zhao 2024), one is converted from a valence offset (Li 2021, with Goryca 2019's gaps), and the only one from tunnelling spectra was missed by 0.26 eV (Zhang 2025). No polar sheet, no sheet of Zr, Hf or Pd, and no gap or binding energy was checked.", "properties": {"barrier for electrons": {"bar": "missed, with only five measured junctions and four independent changes, where it asks for six of each (their error in a change was 0.13 eV, against 0.29 for predicting none)", "least_change_taken_as_resolved": "0.3 eV"}}, "failed": {"barrier for holes": "an error in a change of 1.12 eV, against a bar of 0.35 and 1.07 for predicting no change, mostly through three doubtful measurements among nine"}}, "first": {"name": "WSe2", "formula": "WSe2", "structure_type": "trigonal prisms, like MoS₂", "edges_against_the_facing_vacuum_eV": {"r2SCAN": {"valence": -5.308, "conduction": -3.622}, "HSE06": {"valence": -5.493, "conduction": -3.472}, "HSE06_with_spin_orbit_shift": {"valence": -5.248, "conduction": -3.527}}, "edges_in_this_cell's_zone": ["K", "K"], "gap_eV": 1.72, "least_direct_gap_eV": 1.72, "vacuum_rise_from_far_to_facing_side_eV": -0.0, "before_relaxing": {"symbols": ["Se", "W", "Se"], "cell": [[3.3667, 0.0, 0.0], [-1.68335, 2.915648, 0.0], [0.0, 0.0, 17.362545]], "positions": [[-0.0, 1.943765, 7.0], [0.0, 0.0, 8.681272], [-0.0, 1.943765, 10.362545]]}, "relaxed": {"symbols": ["Se", "W", "Se"], "cell": [[3.304491, 0.0, 0.0], [-1.652245, 2.861773, 0.0], [0.0, 0.0, 17.333978]], "positions": [[-0.0, 1.907849, 7.0], [-0.0, 0.0, 8.666989], [-0.0, 1.907849, 10.333978]]}}, "second": {"name": "HfSSe", "formula": "HfSeS", "structure_type": "octahedra, like CdI₂", "edges_against_the_facing_vacuum_eV": {"r2SCAN": {"valence": -6.143, "conduction": -4.984}, "HSE06": {"valence": -6.394, "conduction": -4.838}, "HSE06_with_spin_orbit_shift": {"valence": -6.246, "conduction": -4.835}}, "edges_in_this_cell's_zone": ["Γ", "M"], "gap_eV": 1.411, "least_direct_gap_eV": 2.289, "vacuum_rise_from_far_to_facing_side_eV": 0.069, "before_relaxing": {"symbols": ["S", "Hf", "Se"], "cell": [[3.6465, 0.0, 0.0], [-1.82325, 3.157962, 0.0], [0.0, 0.0, 17.129279]], "positions": [[-0.0, 2.105308, 7.0], [0.0, 0.0, 8.438812], [1.82325, 1.052654, 10.129279]]}, "relaxed": {"symbols": ["S", "Hf", "Se"], "cell": [[3.689182, 0.0, 0.0], [-1.844591, 3.194925, 0.0], [0.0, 0.0, 16.992775]], "positions": [[-0.0, 2.12995, 7.0], [-0.0, 0.0, 8.385896], [1.844591, 1.064975, 9.992775]]}}, "alignment": "type II, with electrons in HfSSe and holes in WSe₂, 0.48 eV apart", "barriers_from_first_into_second_eV": {"electron": -1.239, "hole": 0.929}, "stack": {"principal_strains": [[-0.0164, -0.0164], [0.0173, 0.0173]], "spacing_A": 3.499, "rigid_binding_meV_per_A2": 15.65, "rise_of_second_sheet_by_the_dipole_eV": 0.069, "before_relaxing": {"symbols": ["Se", "W", "Se", "Se", "W", "Se", "Se", "W", "Se", "Se", "W", "Se", "S", "Hf", "Se", "S", "Hf", "Se", "S", "Hf", "Se"], "cell": [[6.50034, 0.0, 0.0], [-3.250169, 5.629459, 0.0], [0.0, 0.0, 23.602753]], "positions": [[-0.0, 1.876487, 7.0], [0.0, 0.0, 8.666989], [-0.0, 1.876487, 10.333978], [-1.625085, 4.691216, 7.0], [-1.625085, 2.81473, 8.666989], [-1.625085, 4.691216, 10.333978], [3.25017, 1.876487, 7.0], [3.25017, 0.0, 8.666989], [3.25017, 1.876487, 10.333978], [1.625085, 4.691216, 7.0], [1.625085, 2.81473, 8.666989], [1.625085, 4.691216, 10.333978], [1.39339, 2.046486, 16.602753], [0.310001, 3.922973, 15.216857], [-0.77339, 2.046486, 13.609978], [4.64356, 0.17, 16.602753], [3.56017, 2.046486, 15.216857], [2.47678, 0.17, 13.609978], [-1.856779, 3.922973, 16.602753], [0.31, 0.17, 15.216857], [2.47678, 3.922973, 13.609978]]}, "relaxed": {"symbols": ["Se", "W", "Se", "Se", "W", "Se", "Se", "W", "Se", "Se", "W", "Se", "S", "Hf", "Se", "S", "Hf", "Se", "S", "Hf", "Se"], "cell": [[6.50034, 0.0, 0.0], [-3.250169, 5.629459, 0.0], [0.0, 0.0, 23.817671]], "positions": [[0.000447, 1.876428, 7.0], [-0.000138, -0.001148, 8.68822], [0.00462, 1.875845, 10.37151], [-1.625271, 4.690792, 7.000418], [4.875508, 2.8136, 8.688803], [-1.626626, 4.688257, 10.378297], [3.250293, 1.876504, 7.000408], [3.247932, 0.000876, 8.689142], [3.25096, 1.877063, 10.380424], [1.624523, 4.691699, 7.000205], [1.626932, 2.815942, 8.68818], [1.621481, 4.694349, 10.375677], [1.392774, 2.046173, 16.816892], [0.30974, 3.923118, 15.457507], [-0.777055, 2.047801, 13.878629], [4.64299, 0.169058, 16.81726], [3.560544, 2.046571, 15.46034], [2.478741, 0.171187, 13.872335], [-1.856907, 3.92401, 16.817671], [0.310082, 0.169714, 15.456443], [2.479791, 3.920812, 13.874657]]}}, "run_times": ["r²SCAN+rVV10 relaxation of a free sheet in VASP, on 10×10 k-points (3 atoms): 314 s on 16 vCPUs (Intel Xeon).", "r²SCAN and HSE06 bands of a free sheet in VASP, on 18×18 k-points (3 atoms): 209 s on 16 vCPUs (Intel Xeon).", "r²SCAN bands of a free sheet with spin–orbit coupling in VASP, on 36×36 k-points (3 atoms): 575 s on 16 vCPUs (AMD EPYC).", "r²SCAN+rVV10 relaxation of a free sheet in VASP, on 9×9 k-points (3 atoms): 1,118 s on 16 vCPUs (AMD EPYC).", "r²SCAN and HSE06 bands of a free sheet in VASP, on 12×12 k-points (3 atoms): 145 s on 16 vCPUs (Intel Xeon).", "r²SCAN bands of a free sheet with spin–orbit coupling in VASP, on 24×24 k-points (3 atoms): 318 s on 16 vCPUs (Intel Xeon).", "r²SCAN+rVV10 search for the stack's spacing in VASP, on 4×4 k-points (21 atoms): 746 s on 16 vCPUs (AMD EPYC).", "r²SCAN+rVV10 relaxation of the stack in VASP, on 4×4 k-points (21 atoms): 477 s on 16 vCPUs (AMD EPYC).", "r²SCAN+rVV10 energy and dipole of the stack in VASP, on 4×4 k-points (21 atoms): 264 s on 16 vCPUs (AMD EPYC).", "r²SCAN+rVV10 energy and dipole of the stack's lower sheet in VASP, on 4×4 k-points (12 atoms): 170 s on 16 vCPUs (AMD EPYC).", "r²SCAN+rVV10 energy and dipole of the stack's upper sheet in VASP, on 4×4 k-points (9 atoms): 170 s on 16 vCPUs (AMD EPYC)."]}